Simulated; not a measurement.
{"formula": "AgCuCdGeSe4", "space_group": "I-4", "property": "surface energy and band edges", "of": {"face": "(1 0 3)", "terminations": ["Se, with Ge at 0.54 Å beneath it as cut", "Ag, with Se at 0.38 Å beneath it as cut"]}, "method": {"name": "r²SCAN+rVV10 on a slab, with HSE06 for the band edges that are marked so", "program": "dft", "known_error": "In our tests on ten faces, ionisation energies were on average 0.4 eV off in HSE06 and 0.8 in r²SCAN, and up to 1.1 and 1.7 too low (MgO), and seven faces' affinities 0.3 and 0.4 eV off on average, and up to 0.9 and 1.2; the surface energy is untested."}, "notes": ["The cut breaks 3.3 Ag–Se (2.61 Å), 3.3 Cu–Se (2.39 Å), 1.6 Cd–Se (2.67 Å) and 1.6 Ge–Se (2.39 Å) bonds per nm², for the two new faces together.", "The slab's two sides differ, so its energy and stress are their means, and any pair of numbers is in the order of the terminations.", "The slab is bare and stoichiometric. A learned potential (PET-OMat) chose its cut and starting positions, from which r²SCAN+rVV10 relaxed it, with its middle held. A reconstruction may have been missed.", "The remaining notes are on the crystal's structure and ground state.", "r²SCAN+rVV10 puts Cu's and Ag's filled d levels too high, so such a compound's gap is typically 0.6 to 1.1 eV too narrow, and can close."], "caution": "Some of these results are doubtful; see the notes after them.", "values": {"mean_surface_energy_J_per_m2": 0.51, "ionisation_energy_eV": [5.28, 5.18], "electron_affinity_eV": [5.15, 5.05], "ionisation_energy_hse06_eV": [5.71, 5.64], "electron_affinity_hse06_eV": [4.89, 4.82], "mean_tensile_surface_stress_averaged_over_directions_N_per_m": 0.7, "outer_atoms_move_out_from_slab_middle_A": [{"Se": -0.18}, {"Ag": -0.91}]}, "structure": {"cell": {"a": 5.863, "c": 11.303}, "sites": [["Ag", "2a", 0, 0, 0], ["Cu", "2b", 0, 0, 0.5], ["Cd", "2c", 0, 0.5, 0.25], ["Ge", "2d", 0, 0.5, 0.75], ["Se", "8g", 0.2134, 0.2544, 0.6222]], "relaxed_in": "r²SCAN+rVV10", "starting_structure": "a calculated one from the Open Quantum Materials Database", "slab": {"atoms": 48, "thickness_A": 19.0, "surface_cell": {"a": 5.86, "b": 10.86, "gamma": 105.7}}}, "ground_state": {"method": "r²SCAN+rVV10", "program": "dft", "energy_above_hull_meV_per_atom": 13, "magnetic_order": "none"}, "notes_on_the_results": {"notes": ["Relaxing moves Ag atoms by up to 1.0 Å, so the values are of a face that has rearranged, and may no longer end as it was cut.", "Another cut of this face, which the learned potential puts about as low or lower, wasn't calculated to the end or failed a check."]}, "run_times": {"this_property": ["The learned potential PET-OMat, first guess at the structure, which DFT may not use (8 atoms): 8 s on 4 vCPUs (Intel Xeon).", "The learned potential PET-OMat, screening and relaxations of candidate slabs, 3 runs (at most 128 atoms): from 56 s (1 face) to 5.0 min (14 faces) on 16 vCPUs (AMD EPYC), summing to 7.3 min.", "r²SCAN+rVV10 single point, 20 runs: from 20 s (32 atoms, 6 k-points, cell with vacuum) to 7.5 min (64 atoms, 15 k-points, cell with vacuum) on 16 vCPUs, summing to 41 min.", "r²SCAN+rVV10 single point (8 atoms, 165 k-points): 44 s on 4 vCPUs (AMD EPYC).", "r²SCAN+rVV10 relaxation in a fixed cell, 6 runs (cell with vacuum): from 68 s (48 atoms, 8 k-points, 6 steps) to 4.4 min (64 atoms, 12 k-points, 8 steps) on 16 vCPUs (AMD EPYC), summing to 14 min.", "r²SCAN+rVV10 single point with band energies, 3 runs (cell with vacuum): from 2.4 min (48 atoms, 15 k-points, bands at 22 k-points) to 4.5 min (64 atoms, 15 k-points, bands at 22 k-points) on 16 vCPUs (AMD EPYC), summing to 10 min.", "r²SCAN+rVV10 single point with band energies, 2 runs (8 atoms, bands at 1 k-point): 13 s (75 k-points) and 16 s (5×5×5 k-mesh) on 4 vCPUs (AMD EPYC).", "HSE06 single point with band energies, 2 runs (8 atoms, 75 k-points): 29 s (bands at 1 k-point) and 42 s (bands at 3 k-points) on 16 vCPUs (AMD EPYC).", "HSE06 single point, 2 runs: 45 s (8 atoms, 75 k-points) and 23 min (32 atoms, 6 k-points, cell with vacuum) on 16 vCPUs (AMD EPYC).", "HSE06 single point, 2 runs (48 atoms, 6 k-points, cell with vacuum): 38 min each on 32 vCPUs (AMD EPYC).", "Together these used 67 vCPU-hours.", "These runs were for 4 cuts of its faces together."]}}